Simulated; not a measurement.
{"formula": "LiMn5Cl12", "space_group": "C2/m", "property": "relaxed structure and formation energy", "method": {"name": "r²SCAN+U+rVV10 (U = 1.7 eV on Mn)", "program": "dft", "known_error": "On oxides and halides with a U in our tests, it missed measured formation enthalpies by 0.03 eV per atom and volumes by 2% on average. Its competing phases and elements may have used any of our builds. Put on one zero, their energies agreed within 0.13 meV per atom in nine of ten, but about one magnetic run in fifty ended in another state."}, "notes": ["A learned potential took the relaxation's first steps, and DFT finished it. No distortion of lower symmetry was looked for, except any that an order of spins or orbitals brings, so the crystal may be unstable against one.", "The hull is built from a list of measured and predicted phases of these elements, in the same method. Most of those were relaxed by a learned potential and then loosely by DFT, which in a few left the potential's cell as it was.", "The energies of the metals with a U, and of O₂, F₂ and Cl₂, each have a shift that is fitted to measured formation enthalpies.", "A label such as Mn1 counts that element's sites, in the structure's order.", "The formation energy is relative to bcc Li, Mn's fitted energy and Cl₂'s fitted energy.", "In our tests on five chlorides and bromides, the gap in r²SCAN with a U was up to 1.5 eV too narrow.", "r²SCAN+U+rVV10 can choose the wrong magnetic order, or give one to a crystal that really has none."], "caution": "Some of these results are doubtful; see the notes after them.", "structure": {"cell": {"a": 6.29, "b": 11.016, "c": 11.766, "beta": 80.36}, "sites": [["Li", "2a", 0, 0, 0], ["Mn", "2d", 0, 0.5, 0.5], ["Mn", "4g", 0, 0.3355, 0], ["Mn", "4h", 0, 0.1665, 0.5], ["Cl", "4i", 0.1279, 0, 0.6218], ["Cl", "4i", 0.3028, 0, 0.1188], ["Cl", "8j", 0.1281, 0.3333, 0.6212], ["Cl", "8j", 0.2162, 0.1716, 0.8838]], "relaxed_in": "r²SCAN+U+rVV10 (U = 1.7 eV on Mn)", "before_relaxation": {"source": "a guess, made by putting other elements into another crystal's structure, and relaxing or resizing it with learned potentials", "space_group": "C2/m", "cell": {"a": 6.308, "b": 11.097, "c": 12.944, "beta": 90.84}, "sites": [["Li", "2a", 0, 0, 0], ["Mn", "2d", 0, 0.5, 0.5], ["Mn", "4g", 0, 0.3348, 0], ["Mn", "4h", 0, 0.1667, 0.5], ["Cl", "4i", 0.1688, 0, 0.6075], ["Cl", "4i", 0.3437, 0, 0.1042], ["Cl", "8j", 0.169, 0.3334, 0.6076], ["Cl", "8j", 0.1743, 0.1719, 0.8964]]}}, "values": {"formation_energy_eV_per_atom": -1.593, "energy_above_hull_meV_per_atom": 9, "band_gap_eV": 0.07, "density_g_per_cm3": 2.92, "volume_Å3_per_atom": 22.33, "magnetic_order": "ferromagnetic", "kind_of_order_is_decided_in_this_method": false, "net_moment_μB_per_formula_unit": 24.0, "dimensions_of_bonding": 2, "is_polar": false, "nearest_neighbours_Å": {"Mn–Cl": 2.42, "Li–Cl": 2.54}, "neighbours": {"Li": "6 Cl (2 at 2.54 and 4 at 2.58 Å) [LiCl₆ octahedron, angles 85 to 95°]", "Mn1 and Mn3": "6 Cl at 2.53 to 2.54 Å [MnCl₆ octahedron]", "Mn2": "6 Cl (2 at 2.42, 2 at 2.49 and 2 at 2.52 Å) [MnCl₆ octahedron, angles 84 to 93°]", "Cl1 and Cl3": "3 Mn at 2.53 to 2.54 Å", "Cl2 and Cl4": "2 Mn at 2.42 to 2.52 Å and 1 Li at 2.54 to 2.58 Å"}, "shortest_distances_of_other_pairs_Å": {"Mn–Mn": 3.62, "Li–Mn": 3.63}, "lowest_mixture_of_other_formulas": [{"formula": "MnCl2", "space_group": "R-3m", "share_of_atoms": 0.667, "formation_energy_eV_per_atom": -1.635, "structure_is_from": "the Materials Project"}, {"formula": "LiMnCl4", "space_group": "P-1", "share_of_atoms": 0.333, "formation_energy_eV_per_atom": -1.534, "structure_is_from": "Alexandria"}], "energy_above_that_mixture_meV_per_atom": 9}, "notes_on_the_results": {"notes": ["Through its 6 Cl, Li shares edges with 6 Mn. Through their 6 Cl, Mn1 and Mn3 each share edges with 6 Mn. Through its 6 Cl, Mn2 shares edges with 3 Li and 3 Mn.", "The strongest bonds, judged by their lengths, form layers, and the shortest contact between those is Cl–Cl at 3.66 Å.", "Another structure of this formula, one built by analogy with a form of NaMn₅Cl₁₂, in space group C2/m too, lies 5 meV per atom above the crystal, which counts as a tie, and has nearly the same volume.", "The magnetic order is undecided, since the lowest states are too close to rank with confidence.", "A distortion to a lower symmetry strains the crystal by up to 1.4% and shifts atoms by up to 0.06 Å, which is averaged out in the structure that is given. Before that averaging, Mn2 has 6 Cl (2 at 2.39, 2 at 2.46 and 2 at 2.59 Å).", "Occupations of the d shells' natural orbitals, out of 1 for each spin, with U = 1.7 eV on Mn: Mn1, majority 1.00 × 3, 0.99 × 2 and minority 0.10 × 2, 0.02 × 3; Mn2, majority 1.00 × 3, 0.99, 0.83 and minority 0.15, 0.11, 0.04, 0.03 × 2; Mn3, majority 1.00 × 4, 0.99 and minority 0.10 × 2, 0.02 × 3.", "The electrons with a U may settle in several states, and this is the lowest that a search found in this cell.", "Whether the band gap is direct is left open, since the calculated cell is nearly 3 copies of a smaller one, whose bands it folds together."]}, "run_times": {"relaxation_and_ground_state": ["The learned potential PET-OMat, first guess at the structure, which DFT may not use (18 atoms): 13 s on 4 vCPUs (Intel Xeon).", "r²SCAN+U+rVV10 single point, 49 runs (spin-polarised): from 6 s (18 atoms, 75 k-points, light settings) to 1.7 min (36 atoms, 54 k-points, light settings) on 16 vCPUs, summing to 22 min.", "r²SCAN+U+rVV10 search for the lowest filling of the orbitals, 2 runs (18 atoms, spin-polarised, light settings): 58 s (9 k-points) and 2.0 min (12 k-points) on 4 vCPUs.", "r²SCAN+U+rVV10 search for the lowest filling of the orbitals (36 atoms, 4 k-points, spin-polarised, light settings): 23 s on 16 vCPUs (Intel Xeon).", "r²SCAN+U+rVV10 relaxation, 12 runs (spin-polarised): from 22 s (18 atoms, 108 k-points, 2 steps) to 7.4 min (36 atoms, 120 k-points, 5 steps) on 16 vCPUs, summing to 33 min.", "r²SCAN+U+rVV10 single point with band energies, 4 runs (18 atoms, 252 k-points, spin-polarised): from 28 s (bands at 15 k-points) to 49 s (bands at 175 k-points) on 16 vCPUs (AMD EPYC), summing to 2.7 min.", "Together these used 16 vCPU-hours."]}}